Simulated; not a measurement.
{"material": "amorphous Si₁O₁.₂₂N₀.₅₂ on monolayer MoS₂", "family": "amorphous insulators on monolayer channels", "design": {"channel": "MoS2", "host": "Si", "guest": null, "share": 0.3, "nitrogen": 0.3}, "what": "one periodic stack of amorphous Si₁O₁.₂₂N₀.₅₂ and monolayer MoS₂, with two interfaces", "formula": "Mo12H8N26O61S24Si48", "method": "A stack is periodic, with one perfect trigonal prismatic sheet of 12 formula units between the two faces of a film of the insulator. The film was melted and quenched alone by the learned potential PET-MAD, with every mass set to 25 u, and four hydrogens on each face, which extra anions balance (two H₂O in an oxide). Restraints kept it within 21 Å, the anions apart, and each hydrogen on an anion near its face. That potential, with D3's dispersion, laid the sheet on the film and set the stack's height. Then r²SCAN+rVV10 relaxed its atoms for up to about eight steps at Γ, and r²SCAN at one other k-point lined up the sheet and the film's middle by the potentials at their atoms. The insulator's edges are medians over 6 cells of the glass alone, which PET-MAD quenched and r²SCAN relaxed. They are from PBE0 with 1/ε∞ of exact exchange, in one snapshot of PET-MAD's zero-point and 300 K vibrations. The sheet is cut from the 2H crystal, as r²SCAN+rVV10 relaxes that. Its edges are the free sheet's in HSE06, each moved as spin–orbit coupling moves r²SCAN's. The code is our DFT code, but for the crystal, the spin–orbit shifts and the glass's ε∞, which are VASP's.", "check_against_measurements": {"summary": "This method failed its check, against 20 barriers for holes by photoemission on MoS₂ and WS₂ of one or more layers. A change of insulator was 1.31 eV off (root mean square), where 0.5 was allowed and predicting no change gives 1.28. The values were 1.0 eV off, and the worst, one each of TiO₂ and ZnO, 2.5 eV. Three changes of channel on silica were 0.95 eV off, against 0.57. Six conduction edges by internal photoemission were from 0.4 eV too low to 1.4 eV too high. These figures are from before hydrogen was tethered to the anions in the melt. The channel's gap, which the barrier for electrons subtracts, is unchecked, as are the density, the permittivity and the bonds.", "properties": {}}, "caveats": ["The barriers rest on the dipoles of the film's faces, which the potential and the assumed amount of hydrogen set, and the standard errors leave that out. The potential feels no long-range field, and nothing keeps a film unpolarised. So a stack's barriers are for the film's middle, between faces whose own can differ by 2 eV. An insulator that is grown on a sheet may meet it quite differently, and its screening of the sheet's gap isn't included.", "A stack has a gap if r²SCAN gives it over 0.3 eV at its one k-point. The others are averaged in, and the mean is unsound if they are the majority.", "By our own rule, a cell is partly crystallised if its cations' strongest Bragg peak is over half a perfect crystal's. Glassy ones have 0.15 to 0.4 of it, and some lie between.", "The hybrid's gaps of these glasses can miss those of real films by about 2 eV either way. Silica's is 9.9 eV against a measured 8.9 (Afanas'ev and Stesmans, 2000).", "The quick quench leaves defects in some films, such as molecules of water, or silicon with under four anions."], "against_photoemission": "This very pair wasn't compared. In the check's SiO₂ on monolayer MoS₂, the insulator's conduction edge over the channel's valence edge is 1.41 eV above one group's measured value. In the check's SiO₂ on multilayer MoS₂, the insulator's conduction edge over the channel's valence edge is 0.97 eV above one group's measured value. Nitrogen moves the valence edge, and this design may miss by another amount.", "this_stack": {"electron_barrier_ev": 2.579, "hole_barrier_ev": 1.906, "r2scan_gap_at_one_k_point_ev": 0.007}, "mean_of_all_stacks": {"electron_barrier_ev": 2.7, "hole_barrier_ev": 1.786, "percent_with_a_gap": 62.5}, "partly_crystallised": false, "strongest_bragg_peak_of_the_cations": 0.2, "closest_pair_across_without_hydrogen": {"atoms": "S–Si", "angstrom": 2.79}, "hydrogens_on_no_anion": 0, "oxygens_with_two_or_more_hydrogens": 0, "silicons_with_under_four_anions": 3, "quench_ps": 13.8, "structure_from_learned_potential": {"lattice_angstrom": [[11.0, 0.0, 0.0], [-5.5, 9.526, 0.0], [0.0, 0.0, 28.146]], "sites_fractional": [["Mo", 0.1608, 0.656, 0.0531], ["S", 0.8284, 0.3238, 0.9987], ["S", 0.8297, 0.3244, 0.1094], ["Mo", 0.3277, 0.9895, 0.0541], ["S", 0.9939, 0.6561, 0.9982], ["S", 0.9957, 0.6574, 0.1088], ["Mo", 0.1619, 0.1569, 0.0537], ["S", 0.8278, 0.8231, 0.9985], ["S", 0.8289, 0.8243, 0.109], ["Mo", 0.3283, 0.4909, 0.0535], ["S", 0.9953, 0.1573, 0.9984], ["S", 0.9958, 0.1579, 0.1081], ["Mo", 0.4955, 0.8241, 0.0537], ["S", 0.162, 0.4901, 0.9981], ["S", 0.1621, 0.4912, 0.1086], ["Mo", 0.4958, 0.3247, 0.0547], ["S", 0.1614, 0.9897, 0.9987], ["S", 0.1604, 0.9896, 0.109], ["Mo", 0.6624, 0.6573, 0.054], ["S", 0.3296, 0.324, 0.9989], ["S", 0.3279, 0.3249, 0.109], ["Mo", 0.8282, 0.99, 0.0536], ["S", 0.496, 0.6574, 0.9986], ["S", 0.495, 0.6573, 0.1089], ["Mo", 0.6637, 0.1575, 0.0543], ["S", 0.3286, 0.8239, 0.9983], ["S", 0.3262, 0.8218, 0.1082], ["Mo", 0.8288, 0.4901, 0.054], ["S", 0.4962, 0.158, 0.0001], ["S", 0.4958, 0.1566, 0.1096], ["Mo", 0.9941, 0.8227, 0.0536], ["S", 0.662, 0.4903, 0.999], ["S", 0.6631, 0.4917, 0.1095], ["Mo", 0.9954, 0.3246, 0.0535], ["S", 0.6625, 0.9916, 0.9986], ["S", 0.6624, 0.9906, 0.1092], ["O", 0.5029, 0.3888, 0.3889], ["N", 0.3952, 0.1525, 0.6838], ["O", 0.1971, 0.6773, 0.3563], ["O", 0.84, 0.8353, 0.2577], ["Si", 0.0416, 0.9351, 0.5956], ["Si", 0.1065, 0.7169, 0.3908], ["O", 0.3854, 0.6055, 0.8109], ["O", 0.503, 0.8485, 0.2892], ["Si", 0.9418, 0.1473, 0.3603], ["O", 0.509, 0.0935, 0.7574], ["N", 0.7632, 0.6158, 0.4143], ["O", 0.2186, 0.8668, 0.7046], ["O", 0.314, 0.2876, 0.6231], ["O", 0.087, 0.2826, 0.592], ["O", 0.8807, 0.3364, 0.8694], ["Si", 0.2437, 0.1813, 0.7812], ["N", 0.6214, 0.8486, 0.6293], ["O", 0.1629, 0.671, 0.5132], ["Si", 0.454, 0.7262, 0.7691], ["Si", 0.7876, 0.9539, 0.6123], ["Si", 0.9279, 0.2168, 0.6149], ["O", 0.591, 0.2718, 0.3296], ["O", 0.339, 0.0459, 0.5082], ["Si", 0.4088, 0.1872, 0.2542], ["Si", 0.4372, 0.25, 0.6333], ["Si", 0.2606, 0.7461, 0.6887], ["Si", 0.5936, 0.4837, 0.4333], ["Si", 0.5022, 0.9621, 0.2521], ["O", 0.1516, 0.475, 0.8571], ["Si", 0.4965, 0.2202, 0.7342], ["O", 0.5605, 0.6445, 0.2671], ["O", 0.7205, 0.3951, 0.8187], ["N", 0.5868, 0.1827, 0.8833], ["O", 0.4221, 0.0472, 0.2671], ["Si", 0.693, 0.4774, 0.6796], ["Si", 0.7218, 0.2652, 0.8459], ["N", 0.8056, 0.1022, 0.5757], ["N", 0.1987, 0.3137, 0.7924], ["O", 0.98, 0.5891, 0.8313], ["Si", 0.9122, 0.385, 0.4009], ["O", 0.194, 0.0865, 0.8294], ["O", 0.9571, 0.1456, 0.7458], ["N", 0.0917, 0.1354, 0.3747], ["Si", 0.7222, 0.6955, 0.2869], ["Si", 0.0057, 0.4591, 0.8378], ["O", 0.4228, 0.6542, 0.3522], ["O", 0.4163, 0.8715, 0.2053], ["O", 0.1703, 0.0727, 0.7365], ["O", 0.6823, 0.6112, 0.694], ["Si", 0.6782, 0.0608, 0.5359], ["N", 0.8863, 0.0865, 0.6557], ["O", 0.8337, 0.8801, 0.7203], ["O", 0.9126, 0.6468, 0.5047], ["Si", 0.3222, 0.4154, 0.4822], ["Si", 0.8418, 0.5594, 0.4577], ["Si", 0.8312, 0.1172, 0.449], ["O", 0.8513, 0.5281, 0.6648], ["O", 0.7234, 0.1492, 0.8095], ["O", 0.8168, 0.0482, 0.3976], ["Si", 0.3569, 0.7382, 0.3798], ["N", 0.7519, 0.5596, 0.3043], ["O", 0.8333, 0.4448, 0.368], ["O", 0.9263, 0.3555, 0.6325], ["Si", 0.8223, 0.1724, 0.2612], ["O", 0.1114, 0.0158, 0.4664], ["N", 0.6795, 0.413, 0.4663], ["O", 0.6648, 0.0642, 0.2395], ["O", 0.3209, 0.2221, 0.2948], ["O", 0.9948, 0.3926, 0.7826], ["Si", 0.9313, 0.0077, 0.2691], ["N", 0.8779, 0.8815, 0.5924], ["O", 0.3208, 0.3685, 0.5369], ["Si", 0.1775, 0.0023, 0.5158], ["N", 0.8068, 0.2615, 0.4424], ["N", 0.5719, 0.3281, 0.2439], ["O", 0.9847, 0.723, 0.3616], ["O", 0.411, 0.2632, 0.772], ["O", 0.1171, 0.6066, 0.669], ["Si", 0.0442, 0.6915, 0.5412], ["Si", 0.1764, 0.5899, 0.4678], ["O", 0.486, 0.5164, 0.4649], ["Si", 0.1969, 0.1105, 0.3321], ["N", 0.8091, 0.6672, 0.7805], ["O", 0.2026, 0.4631, 0.4835], ["N", 0.508, 0.9543, 0.561], ["O", 0.6936, 0.0238, 0.7275], ["Si", 0.8175, 0.57, 0.8226], ["N", 0.6227, 0.1748, 0.5169], ["Si", 0.8242, 0.59, 0.3597], ["O", 0.7204, 0.0087, 0.4871], ["Si", 0.2812, 0.4596, 0.8344], ["O", 0.1535, 0.1006, 0.5581], ["N", 0.3156, 0.0886, 0.3663], ["N", 0.1028, 0.8624, 0.5535], ["N", 0.5068, 0.1574, 0.4233], ["O", 0.5856, 0.3936, 0.6358], ["N", 0.0156, 0.5547, 0.4324], ["O", 0.3461, 0.8142, 0.637], ["O", 0.2652, 0.2802, 0.4484], ["N", 0.8729, 0.0934, 0.3068], ["O", 0.3183, 0.1549, 0.2048], ["N", 0.8198, 0.3211, 0.2734], ["Si", 0.2183, 0.2667, 0.5778], ["N", 0.928, 0.12, 0.226], ["Si", 0.7004, 0.3693, 0.2863], ["Si", 0.7329, 0.7165, 0.7407], ["O", 0.5913, 0.716, 0.7558], ["O", 0.1335, 0.9872, 0.644], ["Si", 0.368, 0.9896, 0.4011], ["O", 0.6434, 0.356, 0.7205], ["N", 0.4501, 0.9093, 0.382], ["N", 0.366, 0.4192, 0.8756], ["O", 0.9887, 0.315, 0.3725], ["O", 0.7714, 0.6016, 0.8755], ["Si", 0.6459, 0.243, 0.4612], ["O", 0.438, 0.156, 0.5894], ["Si", 0.4316, 0.0691, 0.8963], ["Si", 0.4662, 0.0815, 0.5453], ["N", 0.3433, 0.7072, 0.7275], ["O", 0.075, 0.0183, 0.2921], ["Si", 0.0462, 0.2852, 0.7723], ["Si", 0.1148, 0.1453, 0.4359], ["Si", 0.483, 0.236, 0.3732], ["O", 0.3091, 0.6732, 0.4341], ["O", 0.5179, 0.8804, 0.7974], ["Si", 0.9764, 0.521, 0.6388], ["Si", 0.8348, 0.0243, 0.7108], ["O", 0.9955, 0.5911, 0.5864], ["O", 0.2036, 0.858, 0.4213], ["Si", 0.4936, 0.867, 0.6121], ["Si", 0.6096, 0.0325, 0.7735], ["O", 0.9953, 0.1692, 0.4622], ["Si", 0.5388, 0.7346, 0.3111], ["O", 0.6927, 0.7706, 0.3339], ["Si", 0.2252, 0.0128, 0.6923], ["H", 0.2311, 0.1543, 0.2086], ["H", 0.4342, 0.7971, 0.197], ["H", 0.917, 0.1032, 0.1906], ["H", 0.595, 0.365, 0.2105], ["H", 0.3192, 0.3317, 0.8956], ["H", 0.772, 0.6891, 0.8754], ["H", 0.1627, 0.9884, 0.8249], ["H", 0.4712, 0.462, 0.8744]]}, "structure_after_r2scan": {"lattice_angstrom": [[11.0, 0.0, 0.0], [-5.5, 9.526, 0.0], [0.0, 0.0, 28.146]], "sites_fractional": [["Mo", 0.1026, 0.5871, 0.0464], ["S", 0.7699, 0.2545, 0.9912], ["S", 0.77, 0.2543, 0.1023], ["Mo", 0.269, 0.9202, 0.047], ["S", 0.9355, 0.5868, 0.9909], ["S", 0.9361, 0.5874, 0.1019], ["Mo", 0.1032, 0.0873, 0.0464], ["S", 0.7696, 0.7538, 0.9908], ["S", 0.7696, 0.7543, 0.1018], ["Mo", 0.2692, 0.4211, 0.0462], ["S", 0.9367, 0.0878, 0.9908], ["S", 0.936, 0.0871, 0.1014], ["Mo", 0.4362, 0.7546, 0.0465], ["S", 0.1025, 0.4207, 0.9906], ["S", 0.1029, 0.4209, 0.1019], ["Mo", 0.4362, 0.2549, 0.047], ["S", 0.1032, 0.9206, 0.991], ["S", 0.1023, 0.9205, 0.1022], ["Mo", 0.6029, 0.5875, 0.0465], ["S", 0.2696, 0.254, 0.991], ["S", 0.2688, 0.2548, 0.1018], ["Mo", 0.7695, 0.9205, 0.0462], ["S", 0.4364, 0.5882, 0.991], ["S", 0.4359, 0.5875, 0.1019], ["Mo", 0.6037, 0.0877, 0.0468], ["S", 0.2693, 0.7542, 0.991], ["S", 0.2688, 0.7531, 0.1021], ["Mo", 0.7691, 0.4205, 0.0466], ["S", 0.4357, 0.0872, 0.9926], ["S", 0.4367, 0.0877, 0.1025], ["Mo", 0.9361, 0.7539, 0.0464], ["S", 0.6026, 0.4207, 0.991], ["S", 0.6028, 0.4211, 0.1023], ["Mo", 0.9364, 0.2546, 0.0464], ["S", 0.6029, 0.9211, 0.9908], ["S", 0.6038, 0.9209, 0.1019], ["O", 0.5195, 0.4073, 0.3904], ["N", 0.41, 0.1698, 0.6863], ["O", 0.211, 0.6947, 0.3569], ["O", 0.8579, 0.856, 0.2592], ["Si", 0.0591, 0.9545, 0.5976], ["Si", 0.1221, 0.735, 0.3922], ["O", 0.385, 0.6246, 0.8134], ["O", 0.5174, 0.866, 0.2875], ["Si", 0.9585, 0.1672, 0.3622], ["O", 0.5216, 0.1104, 0.7607], ["N", 0.7791, 0.6354, 0.4161], ["O", 0.2339, 0.8846, 0.7076], ["O", 0.3308, 0.3048, 0.6247], ["O", 0.1015, 0.2973, 0.5947], ["O", 0.8861, 0.3503, 0.8739], ["Si", 0.2598, 0.1983, 0.7844], ["N", 0.6357, 0.8643, 0.6314], ["O", 0.1802, 0.6894, 0.5145], ["Si", 0.4665, 0.7433, 0.7725], ["Si", 0.8022, 0.9713, 0.6149], ["Si", 0.9434, 0.2335, 0.6181], ["O", 0.608, 0.2901, 0.3315], ["O", 0.3548, 0.0639, 0.5097], ["Si", 0.4242, 0.2057, 0.2548], ["Si", 0.4524, 0.2652, 0.6353], ["Si", 0.2757, 0.7667, 0.6899], ["Si", 0.6096, 0.5025, 0.435], ["Si", 0.5166, 0.9812, 0.251], ["O", 0.158, 0.485, 0.8606], ["Si", 0.5111, 0.2377, 0.7368], ["O", 0.578, 0.6628, 0.2674], ["O", 0.7249, 0.4056, 0.8228], ["N", 0.5906, 0.1885, 0.8868], ["O", 0.4375, 0.0665, 0.2675], ["Si", 0.7079, 0.4915, 0.6817], ["Si", 0.7271, 0.2758, 0.8504], ["N", 0.8196, 0.1197, 0.579], ["N", 0.2109, 0.3283, 0.7957], ["O", 0.9867, 0.5993, 0.8333], ["Si", 0.9284, 0.4048, 0.4026], ["O", 0.2166, 0.1042, 0.8328], ["O", 0.9685, 0.1541, 0.7504], ["N", 0.1086, 0.155, 0.3764], ["Si", 0.739, 0.7167, 0.2882], ["Si", 0.0118, 0.4686, 0.8416], ["O", 0.4363, 0.6716, 0.3514], ["O", 0.4333, 0.8978, 0.2032], ["O", 0.1849, 0.0887, 0.7398], ["O", 0.6961, 0.6249, 0.6967], ["Si", 0.6951, 0.0803, 0.538], ["N", 0.9004, 0.1022, 0.659], ["O", 0.8401, 0.8916, 0.7235], ["O", 0.9283, 0.6611, 0.5069], ["Si", 0.3376, 0.4326, 0.4835], ["Si", 0.8567, 0.5781, 0.4595], ["Si", 0.8493, 0.1377, 0.451], ["O", 0.8673, 0.5457, 0.6671], ["O", 0.7343, 0.164, 0.8133], ["O", 0.8341, 0.0681, 0.3995], ["Si", 0.3709, 0.7546, 0.3797], ["N", 0.7686, 0.5803, 0.3063], ["O", 0.8509, 0.4649, 0.3688], ["O", 0.945, 0.3737, 0.6361], ["Si", 0.8383, 0.1893, 0.2622], ["O", 0.1254, 0.0313, 0.4683], ["N", 0.6951, 0.4306, 0.4674], ["O", 0.6806, 0.0876, 0.2403], ["O", 0.3386, 0.2432, 0.2956], ["O", 0.0006, 0.3989, 0.7871], ["Si", 0.949, 0.0285, 0.2703], ["N", 0.8947, 0.9009, 0.5953], ["O", 0.3337, 0.387, 0.5386], ["Si", 0.1932, 0.0193, 0.5175], ["N", 0.824, 0.2815, 0.4442], ["N", 0.5901, 0.3474, 0.2456], ["O", 0.0012, 0.7435, 0.3635], ["O", 0.4265, 0.2831, 0.7742], ["O", 0.1329, 0.6259, 0.6716], ["Si", 0.0609, 0.7083, 0.5431], ["Si", 0.1936, 0.6095, 0.4685], ["O", 0.5013, 0.5339, 0.4664], ["Si", 0.2143, 0.1325, 0.3331], ["N", 0.8179, 0.6807, 0.7841], ["O", 0.2188, 0.4816, 0.4831], ["N", 0.5248, 0.972, 0.5628], ["O", 0.7063, 0.0402, 0.7304], ["Si", 0.8245, 0.5788, 0.8261], ["N", 0.6385, 0.1933, 0.5189], ["Si", 0.8408, 0.6106, 0.3618], ["O", 0.7388, 0.0298, 0.4893], ["Si", 0.2911, 0.4758, 0.8374], ["O", 0.1698, 0.1178, 0.56], ["N", 0.332, 0.1086, 0.3673], ["N", 0.1185, 0.8793, 0.5554], ["N", 0.5224, 0.1733, 0.4248], ["O", 0.6021, 0.4076, 0.6378], ["N", 0.0332, 0.5754, 0.4335], ["O", 0.3613, 0.8329, 0.6385], ["O", 0.2824, 0.2952, 0.4509], ["N", 0.8917, 0.1157, 0.3081], ["O", 0.3366, 0.1744, 0.2052], ["N", 0.8335, 0.3402, 0.2736], ["Si", 0.234, 0.2845, 0.5798], ["N", 0.9426, 0.1378, 0.2267], ["Si", 0.7156, 0.3919, 0.2891], ["Si", 0.7412, 0.7288, 0.743], ["O", 0.5975, 0.7211, 0.7601], ["O", 0.1494, 0.0043, 0.6465], ["Si", 0.3824, 0.0084, 0.4019], ["O", 0.6598, 0.3723, 0.7232], ["N", 0.4624, 0.9276, 0.3799], ["N", 0.3843, 0.4426, 0.8771], ["O", 0.0045, 0.3351, 0.3737], ["O", 0.7762, 0.6138, 0.8776], ["Si", 0.662, 0.261, 0.4631], ["O", 0.4508, 0.1687, 0.5918], ["Si", 0.4381, 0.0573, 0.8944], ["Si", 0.4817, 0.0984, 0.5471], ["N", 0.3635, 0.7293, 0.7281], ["O", 0.0923, 0.0398, 0.2935], ["Si", 0.0558, 0.2948, 0.7765], ["Si", 0.1308, 0.1624, 0.4378], ["Si", 0.5, 0.2548, 0.375], ["O", 0.3271, 0.6954, 0.4349], ["O", 0.5322, 0.8969, 0.8], ["Si", 0.9927, 0.5388, 0.6411], ["Si", 0.847, 0.0389, 0.7139], ["O", 0.0133, 0.6078, 0.5885], ["O", 0.2206, 0.877, 0.4225], ["Si", 0.5092, 0.8848, 0.6139], ["Si", 0.6231, 0.05, 0.7763], ["O", 0.013, 0.1886, 0.4642], ["Si", 0.5528, 0.753, 0.3104], ["O", 0.7068, 0.7923, 0.3343], ["Si", 0.2405, 0.0312, 0.6951], ["H", 0.2654, 0.2007, 0.2049], ["H", 0.447, 0.8217, 0.1937], ["H", 0.931, 0.1194, 0.1913], ["H", 0.6128, 0.3883, 0.2125], ["H", 0.3461, 0.35, 0.8942], ["H", 0.8069, 0.7113, 0.8824], ["H", 0.1714, 0.0042, 0.8284], ["H", 0.4902, 0.4929, 0.8753]]}, "definitions": "The barrier for holes is the channel's valence edge less the insulator's, and that for electrons is the insulator's conduction edge less the channel's. By our own rule, the glass's valence edge passes over one filled level for every 20 anions, which in oxides usually puts it 0.2 to 0.7 eV under the highest, and with nitrogen can put it further. Its conduction edge passes over up to as many empty levels that are spread over fewer than ten atoms.", "run_times": ["r²SCAN and HSE06 on the channel in our DFT code, 2 runs (3 to 12 atoms): 8 to 30 s each on 16 vCPUs (AMD EPYC, Intel Xeon).", "melt, quench and vibrations of the glass with PET-MAD, 6 runs (118 atoms): 2,823 to 2,901 s each on 4 vCPUs (AMD EPYC).", "r²SCAN relaxation of the glass in our DFT code, 6 runs (118 atoms): 81 to 374 s each on 16 vCPUs (AMD EPYC, Intel Xeon).", "levels of the glass in our DFT code, once with HSE06 and twice with dielectric-dependent PBE0, 6 runs (118 atoms): 159 to 203 s each on 16 vCPUs (AMD EPYC).", "melt and quench of the film with PET-MAD, 16 runs (143 atoms): 2,606 to 3,207 s each on 4 vCPUs (AMD EPYC).", "relaxation of the sheet on the film with PET-MAD and D3, 16 runs (179 atoms): 239 to 822 s each on 4 vCPUs (AMD EPYC, Intel Xeon).", "r²SCAN+rVV10 relaxation of the stack in our DFT code, 16 runs (179 atoms): 53 to 170 s each on 16 vCPUs (AMD EPYC, Intel Xeon)."]}